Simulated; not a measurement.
{"formula": "MnFe3O5", "space_group": "Cmcm", "property": "Bader charges", "method": {"name": "r²SCAN+U (U = 1.7 eV on Mn and 2.5 eV on Fe), with Bader's analysis of the density", "program": "our DFT code", "known_error": "In our tests on over 100 crystals, our DFT code's and VASP's mean charges of an element differed by 0.01 e in the median, and by about 0.3 e at most, in perchlorates, where our DFT code's match a calculation with all the electrons."}, "notes": ["Sites are numbered by element in the order of the structure's list, and are given only where an element's atoms differ by 0.05 e or more.", "A Bader charge is not an oxidation state: in a salt it's usually smaller, and in an alloy it also counts how the atoms share the space.", "Our own script averages the atoms' charges, and gives any maximum of the density on a bond between two like atoms of a non-metal or metalloid to those atoms.", "The remaining notes are on the crystal's structure and ground state.", "In our tests on oxides, the gap in r²SCAN with a U missed measured ones by 0.5 eV on average, and was about as often too wide as too narrow.", "r²SCAN+U can choose the wrong magnetic order, or give one to a crystal that really has none."], "caution": "The crystal's structure or ground state is in some doubt; see the notes after the results.", "values": {"mean_charges_e": {"Mn": 1.54, "Fe": 1.74, "O": -1.35}, "charges_of_unlike_sites_e": {"Fe1": 1.47, "Fe2": 1.87}, "mean_basin_volumes_Å3": {"Mn": 9.8, "Fe": 8.0, "O": 11.6}}, "structure": {"cell": {"a": 2.947, "b": 9.951, "c": 12.567}, "sites": [["Mn", "4c", 0, 0.4868, 0.25], ["Fe", "4a", 0, 0, 0], ["Fe", "8f", 0, 0.2622, 0.6127], ["O", "4c", 0, 0.8319, 0.25], ["O", "8f", 0, 0.0983, 0.1411], ["O", "8f", 0, 0.3501, 0.0475]], "relaxed_in": "r²SCAN+U (U = 1.7 eV on Mn and 2.5 eV on Fe)", "starting_structure": "a calculated one from the Open Quantum Materials Database"}, "ground_state": {"method": "r²SCAN+U", "program": "our DFT code", "energy_above_hull_meV_per_atom": 52, "magnetic_order": "antiferromagnetic", "kind_of_order_is_decided_in_this_method": false}, "notes_on_the_results": {"notes": ["The remaining notes are on the crystal's structure and ground state.", "The lowest calculated mixture of competing phases rests on the fitted energy of Fe, with which that metal's compounds are usually off by 0.1 eV for each of its atoms, and seldom by over 0.3. Alloys and other metal-rich compounds of Fe are left out in r²SCAN+U, and one of them might lower the mixture.", "The magnetic order is undecided, since the lowest states are too close to rank with confidence.", "The gap depends on the order: in r²SCAN+U and on the same k-points, another state, with a net moment of 1.0 μB per formula unit, has a gap that is 0.69 eV narrower.", "In its magnetic order, a distortion strains the crystal by up to 0.3% and shifts atoms by up to 0.04 Å, which is averaged out in the structure that is given."]}, "run_times": {"this_property": ["Our DFT code, r²SCAN+U single point with Bader charges (36 atoms, 162 k-points, spin-polarised): 1.7 min on 16 vCPUs (AMD EPYC)."]}}